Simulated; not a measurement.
{"formula": "UFeGa5", "space_group": "P4/mmm", "property": "electric field gradients and quadrupole couplings", "method": {"name": "r²SCAN", "program": "dft", "known_error": "In our tests on 74 crystals, none a known magnet or with a U, 83 quadrupole couplings lay typically 10% from the measured ones, but small ones can be far off, and in four salts with nearly degenerate d orbitals Fe's Mössbauer splittings were mostly 1.6 to 3 times too large."}, "notes": ["The gradients are for atoms at rest. Vzz is the tensor's principal value of largest size. A coupling is the size of eQVzz/h, for the isotope's tabulated quadrupole moment Q (Stone, IAEA, INDC(NDS)-0833, 2021). A site's number counts its element's sites in the structure's order.", "Spin–orbit coupling is left out, which can move the gradients at and beside U. In our tests it moved some heavy elements' by next to nothing, and Bi's in Bi₂Se₃ by over half.", "The gradients are those of the magnetic state, whose order, uneven filling of the orbitals or slight distortion can give a site a gradient or an asymmetry that the structure's symmetry forbids. Where it makes a site's atoms differ, the largest is given. An NQR line leaves out the hyperfine field of that order, which would split it.", "The remaining notes are on the crystal's structure and ground state.", "A partly filled 5f shell has several states in r²SCAN, and a calculation can end in one that is up to 0.1 eV per atom above the lowest, with another gap and another ranking of the magnetic orders. In our tests, r²SCAN's volumes for metals with moments on uranium ran from 4% too small to 7% too large.", "DFT can miss strong correlation in the 5f bands of uranium, so the real states at the Fermi level may be quite different.", "r²SCAN can give a metal moments that are too large, or that the real one lacks, and can choose the wrong order."], "caution": "Some of these results are doubtful; see the notes after them.", "structure": {"cell": {"a": 4.249, "c": 6.833}, "sites": [["U", "1a", 0, 0, 0], ["Fe", "1b", 0, 0, 0.5], ["Ga", "1c", 0.5, 0.5, 0], ["Ga", "4i", 0, 0.5, 0.3086]], "relaxed_in": "r²SCAN", "starting_structure": "a calculated one from the Materials Project"}, "values": {"sites": {"U": {"Vzz_1e21_V_per_m2": null}, "Fe": {"Vzz_1e21_V_per_m2": -1.97, "asymmetry": 0.0}, "Ga1": {"Vzz_1e21_V_per_m2": 8.9, "asymmetry": 0.0, "Vzz_axis": "along c", "isotope": "69Ga", "quadrupole_coupling_size_MHz": 36.8, "highest_NQR_line_MHz": 18.4}, "Ga2": {"Vzz_1e21_V_per_m2": 13.0, "asymmetry": 0.37, "Vzz_axis": "at right angles to c", "isotope": "69Ga", "quadrupole_coupling_size_MHz": 53.7, "highest_NQR_line_MHz": 27.5}}}, "ground_state": {"method": "r²SCAN", "program": "dft", "energy_above_hull_meV_per_atom": 0, "magnetic_order": "antiferromagnetic", "kind_of_order_is_decided_in_this_method": false}, "notes_on_the_results": {"notes": ["In 10²¹ V/m², Vzz comes out as −6.23 (asymmetry 0.00) at U. That isn't given as a value, since the f shell may be partly filled, and this calculation can't be relied on for which of its orbitals are filled.", "By Löwdin's projections, Ga1's p orbital along the axis of Vzz holds 0.55 electrons, and the two across it 0.68 each on average; Ga2's p orbital along the axis of Vzz holds 0.52 electrons, and the two across it 0.76 each on average. These counts move charge from anions to cations, so they compare only between sites with like neighbours, and to about 0.03 electron. In our tests such counts followed large changes of a gradient, but not always those of about 10%.", "At Fe, a coarser mesh of k-points may change the gradient by up to a quarter, or by 0.04 × 10²¹ V/m² where it is small.", "The remaining notes are on the crystal's structure and ground state.", "The ground state's moments on uranium are the spins alone, without the orbital moments that spin–orbit coupling brings. The real moments on uranium, and their order, may be quite different, and in many such metals they vanish.", "Its orders lie further apart than couplings of spins could put them, mostly by their fillings of the 5f orbitals, so the order is in doubt."]}, "run_times": {"this_property": ["r²SCAN single point with electric field gradients, 2 runs (14 atoms, spin-polarised): 41 s (320 k-points) and 66 s (768 k-points) on 16 vCPUs (AMD EPYC).", "r²SCAN single point (14 atoms, 320 k-points, spin-polarised): 45 s on 16 vCPUs (AMD EPYC).", "Together these used 41 vCPU-minutes."]}}